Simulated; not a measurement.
{"formula": "DyAl", "space_group": "Pbcm", "property": "plasma frequency and Fermi velocity", "method": {"name": "r²SCAN", "program": "Our DFT code and BoltzTraP2 26.3.1", "known_error": "In our tests on 28 metals, its plasma frequencies missed the measured ones by 13% in the median and were mostly too high, most of all in the magnets Fe and FeSn, at 1.7 and 2.6 times the measured."}, "notes": ["BoltzTraP2 interpolated the bands from 1793 irreducible k-points. The sums over the Fermi surface are at 300 K, without spin–orbit coupling. The plasma frequency is Drude's, unscreened. All electrons are taken to have one mean free path λ, which isn't calculated. Correlations that make electrons heavier are left out.", "The remaining notes are on the crystal's structure and ground state.", "Dy is calculated as trivalent, with its 4f electrons held in the core, so their moment and levels are left out. Its PAW file is pslibrary's, regenerated with an added f projector that was set by agreement with VASP."], "caution": "The crystal's structure or ground state is in some doubt; see the notes after the results.", "values": {"plasma_frequency_eV": 2.28, "rms_fermi_velocity_1e5_m_per_s": 2.94, "resistivity_times_mean_free_path_1e-16_ohm_m2": 30.5, "lowest_plasma_frequency_eV": 1.61, "highest_plasma_frequency_eV": 2.92, "resistivity_times_mean_free_path_along_best_axis_1e-16_ohm_m2": 20.1, "resistivity_times_mean_free_path_along_worst_axis_1e-16_ohm_m2": 50.0}, "structure": {"cell": {"a": 5.812, "b": 11.384, "c": 5.596}, "sites": [["Dy", "4d", 0.0967, 0.1669, 0.25], ["Dy", "4d", 0.336, 0.4851, 0.25], ["Al", "4c", 0.5666, 0.25, 0], ["Al", "4d", 0.1638, 0.9008, 0.25]], "relaxed_in": "r²SCAN", "starting_structure": "a calculated one from the Materials Project"}, "ground_state": {"method": "r²SCAN", "program": "our DFT code", "energy_above_hull_meV_per_atom": 0, "magnetic_order_without_4f_moments": "none"}, "notes_on_the_results": {"notes": ["The plasma frequency is 2.92 eV along c, 2.11 along b and 1.61 along a, with a root mean square of 2.28. On their own k-mesh, these sums have 0.53 states per eV and atom at the Fermi level.", "The resistivity times λ is 20.1 × 10⁻¹⁶ Ω m² along c, 35.0 along b and 50.0 along a, with a harmonic mean of 30.5.", "The remaining notes are on the crystal's structure and ground state.", "Learned potentials relaxed some other structures of this formula and put them higher, and DFT didn't calculate them, so one may still be lower."]}, "run_times": {"this_property": ["Our DFT code, r²SCAN single point with band energies, 10 runs (16 atoms, 144 k-points): from 12 s (bands at 48 k-points) to 63 s (bands at 896 k-points) on 16 vCPUs (AMD EPYC), summing to 4.6 min.", "BoltzTraP2, band interpolation and Boltzmann transport, 5 runs (16 atoms, 9 bands): from 3 s (48 irreducible k-points) to 21 s (1,793 irreducible k-points) on 4 vCPUs (AMD EPYC), summing to 37 s.", "Together these used 76 vCPU-minutes."]}}